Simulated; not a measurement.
{"formula": "NiCrSe4", "space_group": "P2/m", "property": "orbital make-up of the electronic states", "method": {"name": "r²SCAN+rVV10, with Löwdin's projections of the states", "program": "our DFT code", "known_error": "In our tests on 61 crystals, our DFT code and VASP agreed within 0.05 eV on a centre and 1 point on a share nine times in ten, but another choice of orbitals often changes a share by 10 to 60% of itself, and typically moves a centre by 0.1 eV, or by 0.3 for an early metal's d and 0.7 for a metal's p."}, "notes": ["Our DFT code projects the states on free atoms' orbitals, made orthogonal by Löwdin's method, and our own script averages over energy, so counts and shares are approximate.", "A shell's centre is the mean energy of the middle 80% of its filled states, over all its element's atoms, and its marks are the means around their 10% and 90% points. Its count includes its share of the bonds, so a formally empty shell has one too.", "Energies are from the Fermi level, and states are counted down to −12 eV, or −17 for Cr 3d and Se 4p. A shell may have gaps between its marks, so its centre is a mean and needn't be a level. Weight in a distant band can pull a mark far out, and the centre too.", "Densities of states are of both spins, and are converged to about 5%, except beside narrow peaks and in dips. Those at the Fermi level are averaged over about 0.1 eV, so beside a steep edge they take in its tail.", "The rest of the states lies in shells that aren't named, such as most elements' outer s, or in no orbital, as between the atoms. Most metals' empty p shells aren't projected on, so their neighbours' counts and shares take in part of that weight.", "These states are calculated without spin–orbit coupling, which would split Se 4p.", "The remaining notes are on the crystal's structure and ground state.", "Without a U, r²SCAN+rVV10 can turn an insulating sulfide or selenide with moments into a metal, as r²SCAN did GaV₄S₈ in our tests, though most such metals had no gap in HSE06 either.", "r²SCAN+rVV10 can give a metal moments that are too large, or that the real one lacks, and can choose the wrong order."], "caution": "The crystal's structure or ground state is in some doubt; see the notes after the results.", "values": {"filled_shells": {"Ni 3d": {"electrons_per_atom": 8.6, "centre_eV": -2.57, "lower_mark_eV": -4.2, "upper_mark_eV": -1.3}, "Cr 3d": {"electrons_per_atom": 4.8, "centre_eV": -2.01, "lower_mark_eV": -5.2, "upper_mark_eV": -0.7}, "Se 4p": {"electrons_per_atom": 4.4, "centre_eV": -3.06, "lower_mark_eV": -5.3, "upper_mark_eV": -0.7}}, "states_at_the_fermi_level_per_eV_per_atom": 0.39, "mean_states_per_eV_per_atom_in_ranges_from_the_fermi_level": {"−1.5 to 0 eV": 0.8, "−0.3 to 0 eV": 0.46, "0 to 0.3 eV": 0.31, "0 to 1.5 eV": 0.48}, "shares_at_the_fermi_level_percent": {"Se 4p": 77, "Cr 3d": 12, "Ni 3d": 8, "the rest": 3}, "states_at_the_fermi_level_per_eV_per_atom_of_its_element": {"Ni 3d": 0.18, "Cr 3d": 0.27, "Se 4p": 0.45}}, "structure": {"cell": {"a": 5.289, "b": 3.586, "c": 6.116, "beta": 89.73}, "sites": [["Ni", "1a", 0, 0, 0], ["Cr", "1f", 0, 0.5, 0.5], ["Se", "2m", 0.26, 0, 0.3282], ["Se", "2n", 0.2362, 0.5, 0.848]], "relaxed_in": "r²SCAN+rVV10", "starting_structure": "a calculated one from the Alexandria database"}, "ground_state": {"method": "r²SCAN+rVV10", "program": "our DFT code", "energy_above_hull_meV_per_atom": 42, "magnetic_order": "antiferromagnetic", "kind_of_order_is_decided_in_this_method": false}, "notes_on_the_results": {"notes": ["Within 1.5 eV of the Fermi level the density of states, per eV and atom and averaged over about 0.1 eV, is highest (1.09) at −1.05 eV. Within 1.5 eV of the Fermi level it is lowest (0.22) at +0.40 eV.", "The remaining notes are on the crystal's structure and ground state.", "The magnetic order is undecided, since the lowest states are too close to rank with confidence."]}, "run_times": {"this_property": ["Our DFT code, r²SCAN+rVV10 single point with density of states (12 atoms, 250 k-points, 1,296-point k-mesh for the density of states, spin-polarised): 98 s on 16 vCPUs (Intel Xeon)."]}}